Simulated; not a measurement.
{"formula": "Cu3PSe4", "space_group": "Pmn2_1", "property": "Pockels effect", "method": {"name": "r²SCAN perturbation theory for χ⁽²⁾, the Raman tensors, the Born charges and the vibrations at Γ, in a clamped cell at 0 K and at low optical frequency", "program": "The DFT code, with our own scripts for combining those by Veithen, Gonze and Ghosez's formula", "known_error": "The error of these figures isn't known, since our tests against measurement counted no such run."}, "notes": ["Copper's filled 3d levels lie too high in r²SCAN, which often makes the gap far too narrow, so the electrons' response may be several times too large.", "The remaining notes are on the crystal's structure and ground state.", "r²SCAN puts Cu's and Ag's filled d levels too high, so such a compound's gap is typically 0.6 to 1.1 eV too narrow, and can close."], "caution": "Some of these results are doubtful; see the notes after them.", "structure": {"cell": {"a": 7.675, "b": 6.668, "c": 6.377}, "sites": [["Cu", "2a", 0, 0.1539, 0], ["Cu", "4b", 0.2465, 0.3242, 0.4897], ["P", "2a", 0, 0.8275, 0.4989], ["Se", "2a", 0, 0.1453, 0.623], ["Se", "2a", 0, 0.8214, 0.1423], ["Se", "4b", 0.2427, 0.6639, 0.6168]], "relaxed_in": "r²SCAN", "starting_structure": "a measured one from the Crystallography Open Database"}, "values": {"largest_r_pm_per_V": null, "largest_n3r_pm_per_V": null, "largest_n3r_over_the_permittivity_along_the_field_pm_per_V": null}, "ground_state": {"method": "r²SCAN", "program": "dft", "energy_above_hull_meV_per_atom": 0, "magnetic_order": "none"}, "notes_on_the_results": {"notes": ["This run failed a check, so its figures are only in these notes, as calculated, and aren't given as values. In r²SCAN the least direct gap is only 0.34 eV, under our limit of 0.7 eV, below which a response of third order depends strongly on the gap, and may not be converged.", "The electrons' response keeps r²SCAN's own gap, which is about 0.3 eV on its k-mesh, though a mesh can miss the band edges. The cell is clamped, as above its acoustic resonances, so the part that a piezoelectric strain adds is left out.", "r in pm/V, with its electrons' and its ions' parts in brackets, and x, y and z along a, b and c: r₃₃ = +9.36 (+9.16, +0.20), r₂₃ = −4.78 (−4.04, −0.75), r₄₂ = −4.26 (−4.22, −0.04), r₁₃ = −2.99 (−2.12, −0.87), r₅₁ = −2.27 (−2.22, −0.05), and symmetry gives the rest.", "The largest coefficient for any polarisation of the light and direction of the field is 9.36 pm/V, for light polarised along c and a field along c. The clamped permittivity along that field is 13.2.", "Of that coefficient, taken as positive, the electrons give +9.16 pm/V and the ions +0.20. The ions' largest parts come from the vibrations at 199 cm⁻¹ (+0.55 pm/V, with its kinetic energy 68% on Se and 32% on Cu), 199 cm⁻¹ (+0.39 pm/V, with 96% on Se) and 349 cm⁻¹ (−0.30 pm/V, with 84% on P and 16% on Se).", "The electrons' refractive index n at low frequency is 3.565 for light polarised along a, 3.561 along b and 3.482 along c. A field E changes the refractive index n by −n³rE/2.", "The product n³r reaches 395 pm/V, for about the same light and field as r.", "The ratio of n³r to the clamped permittivity along the field reaches 30.0 pm/V, for about the same light and field as r."]}, "run_times": {"this_property": ["r²SCAN DFPT Raman tensors and χ⁽²⁾ with their ground state (16 atoms, 48 k-points, 560-point k-mesh for the density and further k-points of its own for the field's response): 2.6 h on 16 vCPUs (AMD EPYC).", "r²SCAN DFPT Γ-point phonons, permittivity and Born charges with their ground state (16 atoms, 120 k-points, further k-points of its own for the field's response): 7.2 min on 16 vCPUs (AMD EPYC).", "Together these used 43 vCPU-hours."]}}